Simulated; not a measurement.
{"material": "amorphous Si₈₁Ca₁₉ oxynitride with 77% N", "family": "silicate glasses and oxynitrides", "design": {"base": "Si", "second": "Ca", "second_percent": 19, "third": null, "third_percent": 0, "fourth": null, "fourth_percent": 0, "nitrogen": 77}, "nominal_atomic_percent": {"Ca": 8.24, "N": 43.62, "O": 13.03, "Si": 35.11}, "method": "One cell of this glass, which learned potentials quenched from the melt and DFT then relaxed. One cell's values scatter about the glass's. Springs kept the hot anions from pairing. So fast a quench leaves more disorder than a real glass has, and the composition may really crystallise or unmix. VASP then calculated the cells in r²SCAN+rVV10 at one k-point, without spin. A cell counts as relaxed if no force is over 0.15 eV/Å. A learned potential proposes how the ions follow a strain or a field, and directions in which it slides are pinned. That can leave one cell's modulus a fifth too high. The moduli are Voigt's averages, an upper bound. Neighbours are counted within 1.32 times the cation's usual distance to its three nearest anions, and their means are over the cations. The mean bond length averages each kind of bond's median. The formation energy is from the elements' crystals and molecules, whose runs had their own cutoff and k-meshes, with no correction. The electrons' responses are plain r²SCAN's. The spectrum is of independent electrons on a finer mesh, with the empty bands raised by HSE06's shift. Tauc's line is fitted where α is 30,000 to 200,000 per cm, and no gap is given where it ends well below the cells' lowest transitions. The index is at 633 nm, from ε∞ in a finite field, with that spectrum's dispersion.", "check_against_measurements": {"summary": "Against measurements on dense films and bulk glasses of oxides and oxynitrides, this method's mean error, and its root-mean-square error in a change, were: density 1% low and 5% (45 cases); Young's modulus 18% low and 21% (29 cases); index 1% high and 3% (34 cases); dielectric constant κ 3% low and 37% (76 cases); Tauc gap 13% low and 23% (31 cases, and 1 with no value). Over amorphous materials of all sorts, they were 1% high and 2% for 50 bond lengths, and 1% high and 13% for 53 coordination numbers. No formation energy or thermal conductivity was compared.", "properties": {"density": {"bar": "met", "least_change_taken_as_resolved": "12%"}, "Young's modulus": {"bar": "missed, with an error in a change of 21% (23% among films), against a bar of 11% and 64% for predicting no change", "least_change_taken_as_resolved": "26%"}, "refractive index": {"bar": "missed, with an error in a change of 4.1% among films, against a bar of 3.5% and 19% for predicting no change", "least_change_taken_as_resolved": "7%"}, "dielectric constant κ": {"bar": "missed, with an error in a change of 37% (45% among films), against a bar of 15% and 90% for predicting no change", "least_change_taken_as_resolved": "45%"}, "Tauc gap": {"bar": "missed, with an error in a change of 23%, against a bar of 9% and 39% for predicting no change", "least_change_taken_as_resolved": "26%"}, "mean bond length": {"bar": "missed, with an error in a change of 2.7% among films, against a bar of 2% and 22% for predicting no change", "least_change_taken_as_resolved": "4%"}, "mean coordination number": {"bar": "missed, with an error in a change of 13% (15% among films), against a bar of 10% and 69% for predicting no change", "least_change_taken_as_resolved": "17%"}}}, "atoms_in_the_cell": {"Ca": 8, "N": 46, "O": 13, "Si": 37}, "density_g_per_cm3": 2.948, "youngs_modulus_gpa": 164.642, "mean_coordination": 4.422, "mean_bond_length_angstrom": 1.945, "formation_energy_ev_per_atom": -1.552, "static_dielectric_constant": 9.623, "refractive_index": 1.949, "tauc_gap_ev": 4.891, "bulk_modulus_gpa": 117.002, "shear_modulus_gpa": 65.051, "electronic_dielectric_constant": 3.692, "hse06_gap_between_levels_at_gamma_ev": 3.839, "failures": [], "structure_from_the_learned_potential": {"cubic_cell_side_angstrom": 10.763, "positions_angstrom": {"Ca": [[8.169, 5.93, 0.844], [6.289, 5.318, 3.825], [1.918, 7.26, 9.503], [10.296, 9.49, 10.031], [8.702, 3.816, 5.743], [9.24, 0.079, 6.893], [5.739, 1.355, 3.13], [5.644, 2.038, 9.349]], "N": [[1.086, 1.188, 1.625], [7.412, 3.927, 7.888], [8.926, 2.338, 1.787], [10.642, 8.725, 3.236], [1.886, 4.412, 3.254], [4.733, 8.99, 1.018], [0.495, 0.551, 8.945], [5.449, 6.233, 0.318], [1.254, 7.764, 5.474], [2.007, 3.095, 8.899], [3.032, 10.722, 10.097], [3.783, 2.473, 2.605], [0.299, 4.141, 5.731], [2.566, 1.146, 7.208], [6.534, 7.197, 2.513], [1.935, 1.813, 4.457], [6.717, 0.827, 0.948], [7.668, 8.981, 7.896], [5.236, 9.035, 6.681], [6.746, 3.814, 1.176], [4.612, 0.858, 5.328], [0.536, 6.027, 7.943], [9.277, 7.433, 9.545], [10.229, 4.699, 1.586], [9.45, 4.782, 9.596], [4.692, 2.963, 7.106], [5.643, 5.667, 6.573], [8.485, 6.286, 7.104], [9.359, 10.433, 1.156], [2.913, 9.796, 5.348], [6.701, 0.764, 7.185], [5.18, 9.397, 3.772], [2.733, 4.383, 6.664], [3.966, 7.03, 5.186], [7.201, 8.626, 0.136], [3.508, 5.66, 9.065], [9.208, 8.783, 5.634], [2.721, 8.222, 2.978], [6.477, 6.712, 8.828], [6.861, 7.619, 5.201], [1.911, 9.172, 8.069], [1.549, 4.832, 0.199], [3.133, 10.742, 2.214], [4.276, 3.582, 10.597], [7.713, 9.571, 2.865], [1.296, 9.113, 0.709]], "O": [[0.96, 6.736, 1.9], [4.391, 4.211, 4.64], [5.497, 10.285, 9.196], [6.714, 2.593, 5.114], [9.862, 0.46, 3.475], [4.473, 4.997, 2.285], [7.97, 2.352, 9.952], [10.668, 2.692, 10.464], [9.853, 2.6, 8.043], [10.432, 2.917, 3.635], [8.395, 4.586, 3.591], [4.178, 8.103, 9.454], [0.489, 10.126, 5.812]], "Si": [[2.474, 1.466, 2.754], [6.979, 5.526, 7.677], [7.526, 2.337, 0.816], [7.585, 10.146, 1.127], [1.169, 5.052, 6.787], [9.702, 6.182, 8.467], [5.33, 7.339, 6.029], [8.111, 7.874, 6.415], [2.043, 10.638, 0.84], [1.7, 9.176, 6.457], [2.059, 0.019, 8.58], [6.672, 8.432, 3.638], [3.972, 9.327, 2.512], [5.909, 7.702, 1.05], [2.912, 4.304, 9.928], [7.662, 7.958, 9.327], [4.644, 9.899, 5.336], [5.791, 1.835, 6.214], [4.843, 6.554, 9.506], [1.139, 5.159, 1.886], [1.023, 3.353, 4.431], [10.127, 1.114, 1.949], [9.387, 9.8, 2.82], [2.964, 2.827, 7.489], [3.586, 3.986, 3.201], [2.727, 7.883, 4.61], [4.393, 4.502, 6.262], [10.677, 8.744, 4.944], [8.627, 3.412, 8.887], [4.359, 9.574, 10.164], [0.466, 2.207, 9.023], [5.229, 4.526, 0.84], [1.2, 8.293, 2.172], [9.366, 3.705, 2.687], [10.675, 4.281, 10.733], [6.25, 9.992, 7.718], [2.85, 0.835, 5.537]]}}, "structure_relaxed_by_dft": {"cubic_cell_side_angstrom": 10.761, "positions_angstrom": {"Ca": [[8.176, 5.957, 0.802], [6.317, 5.252, 3.775], [1.909, 7.268, 9.501], [10.271, 9.516, 10.032], [8.705, 3.794, 5.788], [9.233, 0.099, 6.787], [5.705, 1.414, 3.116], [5.648, 1.997, 9.346]], "N": [[1.084, 1.183, 1.647], [7.389, 3.922, 7.905], [8.911, 2.353, 1.815], [10.634, 8.717, 3.218], [1.874, 4.45, 3.285], [4.743, 8.986, 1.018], [0.505, 0.554, 8.952], [5.481, 6.22, 0.293], [1.249, 7.753, 5.473], [2.002, 3.098, 8.893], [3.051, 10.733, 10.096], [3.757, 2.504, 2.603], [0.298, 4.092, 5.764], [2.591, 1.14, 7.215], [6.537, 7.174, 2.507], [1.934, 1.805, 4.467], [6.696, 0.835, 0.954], [7.695, 8.983, 7.872], [5.238, 9.021, 6.674], [6.726, 3.821, 1.273], [4.619, 0.852, 5.31], [0.542, 6.017, 7.954], [9.276, 7.428, 9.553], [10.218, 4.714, 1.591], [9.443, 4.786, 9.602], [4.703, 2.953, 7.084], [5.645, 5.655, 6.561], [8.497, 6.277, 7.103], [9.352, 10.461, 1.185], [2.917, 9.794, 5.362], [6.708, 0.757, 7.167], [5.175, 9.37, 3.772], [2.744, 4.382, 6.677], [3.94, 7.008, 5.207], [7.213, 8.634, 0.136], [3.491, 5.668, 9.081], [9.184, 8.779, 5.581], [2.71, 8.234, 2.974], [6.464, 6.741, 8.792], [6.858, 7.598, 5.191], [1.905, 9.174, 8.074], [1.56, 4.792, 0.221], [3.158, 10.758, 2.209], [4.306, 3.577, 10.565], [7.703, 9.56, 2.869], [1.295, 9.138, 0.698]], "O": [[0.972, 6.75, 1.838], [4.398, 4.218, 4.622], [5.513, 10.268, 9.181], [6.716, 2.599, 5.099], [9.85, 0.46, 3.515], [4.433, 5.029, 2.255], [7.935, 2.39, 9.989], [10.656, 2.689, 10.467], [9.825, 2.59, 8.056], [10.476, 2.903, 3.586], [8.442, 4.584, 3.669], [4.175, 8.104, 9.46], [0.476, 10.106, 5.815]], "Si": [[2.469, 1.473, 2.76], [6.975, 5.526, 7.671], [7.507, 2.349, 0.857], [7.577, 10.153, 1.136], [1.172, 5.02, 6.81], [9.704, 6.18, 8.47], [5.325, 7.323, 6.018], [8.118, 7.858, 6.393], [2.053, 10.658, 0.835], [1.698, 9.164, 6.461], [2.07, 0.023, 8.582], [6.666, 8.408, 3.636], [3.975, 9.327, 2.507], [5.918, 7.697, 1.044], [2.915, 4.294, 9.929], [7.665, 7.969, 9.314], [4.648, 9.889, 5.332], [5.794, 1.83, 6.202], [4.84, 6.557, 9.492], [1.136, 5.168, 1.887], [1.03, 3.348, 4.443], [10.125, 1.145, 1.989], [9.373, 9.801, 2.834], [2.978, 2.822, 7.492], [3.566, 4.022, 3.196], [2.716, 7.856, 4.598], [4.395, 4.498, 6.25], [10.673, 8.718, 4.931], [8.61, 3.418, 8.903], [4.367, 9.576, 10.167], [0.46, 2.205, 9.021], [5.224, 4.531, 0.842], [1.196, 8.303, 2.152], [9.368, 3.718, 2.701], [10.672, 4.279, 10.738], [6.264, 9.976, 7.697], [2.858, 0.828, 5.543]]}}, "run_times": ["melt and quench on the learned potential PET-MAD-S 1.6 (with VASP's single points, to correct its pressure), 6 runs (97 to 104 atoms): 3,283 to 6,661 s each on 4 vCPUs (AMD EPYC, Intel Xeon).", "r²SCAN+rVV10 relaxation in VASP, 6 runs (97 to 104 atoms): 339 to 1,431 s each on 16 vCPUs (AMD EPYC, Intel Xeon).", "r²SCAN response to a field in VASP, 3 runs (97 to 104 atoms): 1,112 to 1,465 s each on 16 vCPUs (AMD EPYC).", "r²SCAN+rVV10 force constants in VASP, 3 runs (97 to 104 atoms): 435 to 548 s each on 16 vCPUs (AMD EPYC, Intel Xeon).", "r²SCAN+rVV10 elastic constants in VASP, 6 runs (97 to 104 atoms): 571 to 6,803 s each on 16 vCPUs (AMD EPYC).", "HSE06 levels in VASP, 4 runs (97 to 104 atoms): 102 to 819 s each on 16 vCPUs (AMD EPYC, Intel Xeon).", "r²SCAN optical spectrum in VASP, 4 runs (97 to 104 atoms): 402 to 844 s each on 16 vCPUs (AMD EPYC).", "r²SCAN response to a field in VASP, with no result: 147 s on 16 vCPUs (AMD EPYC)."]}